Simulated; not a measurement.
{"step": "Hf(CH3NCH2)(N(CH3)2)2(Cp)* → Hf(N(CH3)2)2(Cp)* + CH3NCH2*", "abbreviations": {"Cp": "cyclopentadienyl, C5H5"}, "face": "HfSi(210)", "about": "Part of a network of reactions for the thermal atomic layer deposition of HfSi on itself. The slab was cut from the crystal at rev-vdW-DF2's lattice (a = 6.878, b = 3.778, c = 5.234 Å), and is 6.0 Å thick, with its lowest 42% of atoms held and Si outermost. In rev-vdW-DF2 it had the lowest surface energy of 39 endings of 9 low-index faces that aren't polar, each in its smallest cell, at chemical potentials midway between those of the film's equilibria with its two neighbouring solids. In rev-vdW-DF2's tests of this slab with Cl, CO and an adatom, a finer k-mesh than the energies' moved an energy of adsorption by up to 0.004 eV (0.2%), a wider cell (where the site was the same) by 0.009 eV (0.5%), and more held layers by 0.07 eV (4.1%), where the percentages are of those energies' mean size.", "method": "Plane-wave PAW DFT in our DFT code. rev-vdW-DF2 made the structures and vibrations, from starts that learned potentials proposed, and r²SCAN+rVV10, optB88-vdW and RPBE are single points on those structures. optB88-vdW is close kin to rev-vdW-DF2, so their agreement shows little, and RPBE has no dispersion, so it binds large fragments too weakly. A star marks what is adsorbed. Each fragment is alone in its cell on a clean face, where a film that grows is crowded and rough. Energies are electronic, with no zero-point energy unless they say so. The slab is Hf48Si48, with its lowest 40 atoms held, in a cell of 2.14 nm² by 25 Å, with a dipole correction. Its k-mesh is 2×2 shifted for structures and 2×2 shifted for energies, which are extrapolated from a Gaussian smearing of 0.2 eV. Each energy had a search for lower electronic states. rev-vdW-DF2's also tested for a magnet, and the other methods have spin only where it found one. Wavenumbers are with the slab held still, so by the reduced mass the stretch of a bond to one of its atoms is too low, by up to about half where that atom is much the lighter. Reactants and products are each at their lowest found, and apart, from runs that aren't among those timed here. Atoms count as bonded within 1.22 times the sum of their covalent radii plus 0.1 Å, and hollows of different stacking aren't told apart.", "search": "The learned potential PET-MAD began 18 scans and 40 guesses with the bonds half made, and refined the lowest, which it also tried at 24 other places. Another learned potential climbed from 32 copies of the lowest tops. A second search began from a low pose of Hf(CH3NCH2)(N(CH3)2)2(Cp)* that DFT had relaxed. DFT tried 6 of the lowest paths, and a lower one may exist. Moves between sites and conformers are taken to be faster than the step. One calculator jumped between all these structures, which is the likely cause of any warning on its trajectory's energy.", "known_errors": ["Against 15 barriers of small molecules on Ru, Rh, Ir and NiAl, derived from measurements (three are those of functionals that match molecular beams, one of them RPBE), the mean absolute error was 0.41 eV (46% of the mean size) in rev-vdW-DF2, 0.50 (55%) in r²SCAN+rVV10, 0.35 (39%) in optB88-vdW and 0.16 (18%) in RPBE. On average rev-vdW-DF2 put the 7 from the gas 0.56 eV (77%) too low, the 5 splittings on the surface 0.29 eV (31%) too low and the 3 recombinations 0.28 eV (22%) too high. In rev-vdW-DF2, 29 differences between them of over 0.2 eV (0.87 on average) were 58% off, and 86% had the right sign. So rev-vdW-DF2 missed our pass mark (0.2 eV and 25%, with differences under 50% off and 85% right in sign). RPBE met it. Trends between faces are barely tested. No measured case had a halogen, a precursor or a large ligand, or was on Mo or a silicide.", "In all 26 whole reactions that were checked against tabulated enthalpies (of metal halides, carbonyls and RuO₄), all four methods put the way from the gaseous precursor to the film too far uphill, by a mean 1.6 to 1.9 eV a molecule (47% to 57% of the mean size). Their spread doesn't show this error, and how it's shared among the steps is unknown.", "A random 162 steps were searched again on PET-MAD alone, about three times as hard and from another seed. In rev-vdW-DF2 its top was over 0.1 eV lower (about 14% of a typical barrier) in 24, and that much higher in 11. Only 10 of the lower ones were converged saddles that lead to the products, and those were at most 0.5 eV lower.", "As a test of the program alone, VASP made r²SCAN+rVV10 single points on the same structures for 1099 steps of smaller fragments without spin. Its barriers differed from our DFT code's by a mean 0.004 eV (0.6% of their mean size), and by at most 0.03."], "outcome": "In DFT a rough band between a minimum of the reactants and one of the products showed no saddle above both, so the top is the highest minimum on it.", "top_above_the_reactants_eV": {"rev-vdW-DF2": 0.3, "r²SCAN+rVV10": 0.37, "optB88-vdW": 0.29, "RPBE": 0.11, "range": "0.26 eV, 97% of their mean size (0.08 eV without RPBE)"}, "reaction_energy_eV": {"rev-vdW-DF2": -0.93, "r²SCAN+rVV10": -0.93, "optB88-vdW": -0.8, "RPBE": -0.74, "range": "0.19 eV, 22% of their mean size (0.13 eV without RPBE)", "signs": "agree"}, "rates": {"about": "By transition-state theory, at kT/h over the highest in free energy of the top and the two sides, with no tunnelling, diffusion or count of equivalent paths. Where two fragments meet, a constant is per site, and is to be multiplied by both coverages. The adsorbate's atoms vibrate harmonically on a rigid slab, with imaginary modes and those under 50 cm⁻¹ raised to that, which understates the entropy of what is loosely bound.", "°C": [200, 300, 400], "forward": {"rev-vdW-DF2_zero_point_change_to_the_top_eV": -0.04, "rev-vdW-DF2_prefactor_over_the_top_at_300_°C_per_s": "6.5e+13", "log10_rate_constant_per_s": {"rev-vdW-DF2": [10.9, 11.5, 12.0], "r²SCAN+rVV10": [10.2, 11.0, 11.5], "optB88-vdW": [11.1, 11.7, 12.1], "RPBE": [12.9, 13.1, 13.1], "range": [2.7, 2.1, 1.6], "range_without_RPBE": [0.9, 0.7, 0.6]}}, "backward": {"rev-vdW-DF2_zero_point_change_to_the_top_eV": 0.0, "rev-vdW-DF2_prefactor_over_the_top_at_300_°C_per_s": "1.2e+14", "log10_rate_constant_per_s": {"rev-vdW-DF2": [0.9, 3.3, 5.0], "r²SCAN+rVV10": [0.2, 2.7, 4.5], "optB88-vdW": [2.5, 4.6, 6.1], "RPBE": [5.0, 6.5, 7.6], "range": [4.8, 3.8, 3.1], "range_without_RPBE": [2.3, 1.9, 1.6]}}}, "in_rev-vdW-DF2": {"apart": {"Hf(CH3NCH2)(N(CH3)2)2(Cp)*": "Hf to 2 Hf and 1 Si; C to 2 Hf; H to 1 Hf; N to 1 Hf (×2)", "Hf(N(CH3)2)2(Cp)*": "Hf to 3 Hf and 2 Si; N to 1 Hf (×2)", "CH3NCH2*": "C to 2 Hf; H to 1 Hf; N to 1 Hf and 1 Si"}, "along_the_path": {"before": {"eV_against_the_top_on_the_structures_mesh": -0.29, "parting_Hf1–N5_Å": 2.35, "bonded": "Hf to 2 Hf and 1 Si; C to 2 Hf; H to 1 Hf; N to 1 Hf (×2)"}, "top": {"eV_against_the_top_on_the_structures_mesh": 0.0, "parting_Hf1–N5_Å": 3.61, "bonded": "Hf to 1 Hf and 1 Si; C to 2 Hf; N to 1 Hf (×2)"}, "after": {"eV_against_the_top_on_the_structures_mesh": 0.0, "parting_Hf1–N5_Å": 3.61, "bonded": "Hf to 1 Hf and 1 Si; C to 2 Hf; N to 1 Hf (×2)"}}, "at_the_top": {"bonds_to_the_slab_Å": {"Hf1–Si(s)": [2.67], "Hf1–Hf(s)": [3.46], "C2–Hf(s)": [2.51, 2.52], "N5–Hf(s)": [2.05], "N14–Hf(s)": [2.37]}, "own_bonds_Å": {"C2–N5": 1.43, "N5–C6": 1.45, "Hf1–N14": 2.22, "C10–N14": 1.48, "N14–C15": 1.49, "Hf1–N23": 2.05, "C19–N23": 1.47, "N23–C24": 1.46, "Hf1–C28": 2.52, "Hf1–C30": 2.51, "C28–C30": 1.42, "Hf1–C32": 2.5, "C30–C32": 1.42, "Hf1–C34": 2.52, "C32–C34": 1.42, "Hf1–C36": 2.53, "C28–C36": 1.42, "C34–C36": 1.42}, "bader_charge_e": -0.61, "bader_charges_e": {"Hf1": 2.03, "C2": -0.07, "N5": -1.16, "C6": 0.36, "C10": 0.29, "N14": -1.21, "C15": 0.28, "C19": 0.29, "N23": -1.14, "C24": 0.35, "C28": -0.14, "C30": -0.16, "C32": -0.21, "C34": -0.15, "C36": -0.15}, "work_function_eV": {"clean": 4.4, "with_it": 3.67}, "d_band_centre_of_the_bonded_atoms_when_clean_eV": 1.4, "largest_move_of_a_slab_atom_Å": 0.31, "wavenumbers_cm-1": "34 44 45 68 73 88 93 106 121 139 149 158 182 185 189 202 207 211 231 240 250 262 280 286 295 313 332 336 342 371 375 413 496 499 527 596 601 611 787 800 818 834 836 875 884 889 901 931 998 1006 1008 1013 1033 1050 1060 1062 1067 1068 1076 1097 1107 1115 1116 1128 1166 1176 1191 1224 1245 1359 1367 1368 1377 1385 1392 1404 1409 1413 1421 1422 1423 1427 1434 1438 1442 1444 1445 1449 1460 2804 2850 2855 2866 2869 2873 2886 2899 2906 2907 2911 2942 2952 2996 3008 3026 3032 3061 3126 3130 3162 3177", "structure_Å": "Hf1 0.00 0.00 2.48; C2 -3.69 0.45 1.33; H3 -3.01 1.22 1.75; H4 -4.74 0.73 1.57; N5 -3.42 -0.89 1.74; C6 -4.10 -1.35 2.93; H7 -5.19 -1.23 2.83; H8 -3.79 -0.78 3.83; H9 -3.89 -2.42 3.09; C10 3.20 0.46 2.55; H11 3.27 0.38 3.65; H12 4.04 1.09 2.21; H13 3.33 -0.54 2.11; N14 1.91 1.07 2.15; C15 1.88 2.40 2.81; H16 2.83 2.93 2.63; H17 1.08 3.03 2.40; H18 1.73 2.30 3.90; C19 -1.33 2.65 3.02; H20 -0.83 3.48 3.56; H21 -2.42 2.84 3.05; H22 -1.02 2.69 1.96; N23 -1.01 1.36 3.64; C24 -1.50 1.39 5.01; H25 -1.08 2.26 5.55; H26 -2.60 1.51 5.03; H27 -1.24 0.49 5.57; C28 -0.88 -1.63 4.19; H29 -1.81 -1.40 4.71; C30 -0.77 -2.34 2.97; H31 -1.59 -2.76 2.39; C32 0.61 -2.42 2.64; H33 1.03 -2.93 1.77; C34 1.35 -1.77 3.66; H35 2.43 -1.70 3.71; C36 0.43 -1.27 4.62; H37 0.69 -0.73 5.52; Hf(s) 1.79 1.22 -0.22; Si(s) -0.76 0.29 -0.07; Hf(s) -3.21 1.69 -0.79; Hf(s) -2.87 -1.40 -0.16"}}, "notes": ["Whatever has over nine atoms other than H is in a wider cell than the rest. Each energy is taken against its own cell's clean slab.", "Another path has a saddle in rev-vdW-DF2, at +0.28 eV from this top."], "run_times": ["a search for a fragment's poses with the learned potential PET-MAD (133 atoms): 1,398 s on 16 vCPUs (AMD EPYC).", "a search for a step's saddles with the learned potential PET-MAD, 2 runs (133 atoms): 1,816 to 1,945 s each on 16 vCPUs (AMD EPYC, Intel Xeon).", "rev-vdW-DF2 search for a saddle and its ends in our DFT code, with the learned potential PET-MAD choosing the steps, 3 runs (133 atoms): 1,373 to 26,220 s each on 16 vCPUs (AMD EPYC, Intel Xeon).", "rev-vdW-DF2 relaxation of a slab in our DFT code (96 atoms): 89 s on 16 vCPUs (AMD EPYC).", "rev-vdW-DF2 single point on a slab in our DFT code, with a search for lower electronic states, 3 runs (96 to 133 atoms): 130 to 881 s each on 16 vCPUs (AMD EPYC, Intel Xeon).", "r²SCAN+rVV10 single point on a slab in our DFT code, with a search for lower electronic states, 2 runs (96 to 133 atoms): 230 to 327 s each on 16 vCPUs (AMD EPYC, Intel Xeon).", "optB88-vdW single point on a slab in our DFT code, with a search for lower electronic states, 2 runs (96 to 133 atoms): 113 to 138 s each on 16 vCPUs (AMD EPYC, Intel Xeon).", "RPBE single point on a slab in our DFT code, with a search for lower electronic states, 2 runs (96 to 133 atoms): 65 to 66 s each on 16 vCPUs (AMD EPYC).", "searches for saddles and their ends with a learned potential, and not DFT (133 atoms): 30 s on one shared H100.", "rev-vdW-DF2 force constants of an adsorbate by finite differences in our DFT code, 7 runs (133 atoms): 1,282 to 3,461 s each on 16 vCPUs (AMD EPYC, Intel Xeon)."]}